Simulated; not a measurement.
{"fragment": "SiCl3CH2CHCH2", "formula": "SiC3H5Cl3", "face": "MnP-type RhSi(011)", "about": "Part of a network of reactions for the thermal atomic layer deposition of RhSi on itself. The slab was cut from the crystal at rev-vdW-DF2's lattice (a = 5.570, b = 3.107, c = 6.393 Å), and is 7.0 Å thick, with its lowest 50% of atoms held and Si outermost. In rev-vdW-DF2 it had the lowest surface energy of 38 endings of 9 low-index faces that aren't polar, each in its smallest cell, at chemical potentials midway between those of the film's equilibria with its two neighbouring solids. In rev-vdW-DF2's tests of this slab with Cl, CO and an adatom, a finer k-mesh than the energies' moved an energy of adsorption by up to 0.02 eV (1.2%), and more held layers by 0.05 eV (3.8%), where the percentages are of those energies' mean size. The film is taken to be this form of the crystal, though it may grow in another, or be amorphous.", "method": "Plane-wave PAW DFT. rev-vdW-DF2 made the structures and vibrations, from starts that learned potentials proposed, and r²SCAN+rVV10, optB88-vdW and RPBE are single points on those structures. optB88-vdW is close kin to rev-vdW-DF2, so their agreement shows little, and RPBE has no dispersion, so it binds large fragments too weakly. A star marks what is adsorbed. Each fragment is alone in its cell on a clean face, where a film that grows is crowded and rough. Energies are electronic, with no zero-point energy unless they say so. The slab is Rh48Si48, with its lowest 48 atoms held, in a cell of 1.58 nm² by 25 Å, with a dipole correction. Its k-mesh is 2×2 shifted for structures and 2×2 shifted for energies, which are extrapolated from a Gaussian smearing of 0.2 eV. Each energy had a search for lower electronic states. rev-vdW-DF2's also tested for a magnet, and the other methods have spin only where it found one. Free molecules and solids were relaxed in rev-vdW-DF2 too, in cells and meshes of their own, and each method has one cutoff for them and the slab. Atoms count as bonded within 1.22 times the sum of their covalent radii plus 0.1 Å, and hollows of different stacking aren't told apart. Wavenumbers are with the slab held still, so by the reduced mass the stretch of a bond to one of its atoms is too low, by up to about half where that atom is much the lighter.", "search": "The learned potential PET-MAD relaxed 112 starts, which were made by bringing the free molecule down onto the face, so a form that lies behind a barrier isn't among them. It then tried 96 changes to the lowest. Another learned potential relaxed 144 more starts. DFT relaxed 5 of the proposed structures.", "known_errors": ["Against 9 binding energies of H, O and small molecules on Ru, Rh and Ir, derived from measurements, the mean absolute error was 0.33 eV (29% of the mean size) in rev-vdW-DF2, 0.49 (43%) in r²SCAN+rVV10, 0.33 (29%) in optB88-vdW and 0.29 (25%) in RPBE. In rev-vdW-DF2, all of them were too strong. RPBE's error is mostly that of NH₃ and two alkanes, which it binds too weakly or not at all. In rev-vdW-DF2, 7 differences between them of over 0.2 eV (0.61 on average) were 25% off, and 100% had the right sign. So rev-vdW-DF2 missed our pass mark (0.2 eV and 25%, with differences under 50% off and 85% right in sign). Trends between faces are barely tested. No measured case had a halogen, a precursor or a large ligand, or was on Mo or a compound.", "A random 75 early fragments were searched again, about three times as hard and from another seed. In rev-vdW-DF2 that found a state over 0.1 eV lower (3% of a mean formation energy) in 6 of them, by at most 0.8 eV. The larger ones among them had had about 50 to 65 starts on PET-MAD, where later ones have 112."], "adsorption_energy_eV": {"reaction": "SiCl3CH2CHCH2(g) → SiCl3CH2CHCH2*", "rev-vdW-DF2": -1.09, "r²SCAN+rVV10": -1.25, "optB88-vdW": -1.23, "RPBE": 0.12, "range": "1.37 eV, 149% of their mean size (0.16 eV without RPBE)", "signs": "differ, but only by RPBE's"}, "formation_energy_eV": {"reaction": "3 CH4(g) + SiH4(g) + 3 HCl(g) → SiCl3CH2CHCH2* + 7 H2(g)", "rev-vdW-DF2": -0.66, "r²SCAN+rVV10": -0.59, "optB88-vdW": -0.92, "RPBE": 1.25, "range": "2.17 eV, 254% of their mean size (0.33 eV without RPBE)", "signs": "differ, but only by RPBE's"}, "desorption": {"about": "Whole, by detailed balance with an ideal gas, assuming that every collision sticks with no barrier, on 15 sites a nm². It may react sooner. The adsorbate's atoms vibrate harmonically on a rigid slab, with imaginary modes and those under 50 cm⁻¹ raised to that, which understates the entropy of what is loosely bound.", "°C": [200, 300, 400], "rev-vdW-DF2_zero_point_change_on_adsorbing_eV": 0.02, "free_energy_of_adsorption_at_10_Pa_eV": {"rev-vdW-DF2": [0.41, 0.72, 1.03], "r²SCAN+rVV10": [0.25, 0.56, 0.87], "optB88-vdW": [0.27, 0.58, 0.89]}, "log10_rate_constant_per_s": {"rev-vdW-DF2": [8.2, 10.1, 11.4], "r²SCAN+rVV10": [6.5, 8.7, 10.2], "optB88-vdW": [6.7, 8.9, 10.4], "range": [1.7, 1.4, 1.2]}, "unbound_at_this_structure_or_too_weakly_bound_for_a_rate_in": ["RPBE"]}, "in_rev-vdW-DF2": {"bonded": "C to 1 Si (×2)", "bonds_to_the_slab_Å": {"C1–Si(s)": [1.95], "C4–Si(s)": [1.99]}, "own_bonds_Å": {"C1–C4": 1.57, "C4–C6": 1.55, "C6–Si9": 1.86, "Si9–Cl10": 2.06, "Si9–Cl11": 2.06, "Si9–Cl12": 2.06}, "bader_charge_e": -1.21, "bader_charges_e": {"C1": -0.61, "C4": -0.54, "C6": -0.73, "Si9": 2.8, "Cl10": -0.74, "Cl11": -0.73, "Cl12": -0.74}, "work_function_eV": {"clean": 4.84, "with_it": 4.88}, "largest_move_of_a_slab_atom_Å": 0.42, "wavenumbers_cm-1": "20 23 32 63 69 93 152 175 189 226 238 317 371 448 466 538 560 574 655 745 748 861 973 1001 1078 1105 1170 1183 1271 1372 1379 2842 2909 2913 2922 2967", "poses_and_their_eV_above_it_on_the_structures_mesh": [["C to 1 Si (×2)", 0.0], ["C to 1 Si; C to 1 Rh", 0.03], ["C to 1 Rh; C to 1 Si", 0.05], ["C to 1 Si; C to 1 Rh", 0.06]], "structure_Å": "C1 0.00 0.00 2.02; H2 -0.81 0.73 2.19; H3 -0.06 -0.74 2.84; C4 1.39 0.72 2.08; H5 1.32 1.52 2.84; C6 2.50 -0.28 2.48; H7 2.90 -0.82 1.60; H8 2.09 -1.06 3.14; Si9 3.96 0.36 3.43; Cl10 4.89 1.96 2.51; Cl11 3.38 0.99 5.30; Cl12 5.35 -1.14 3.63; Si(s) -0.40 -0.78 0.29; Si(s) 1.76 1.55 0.31"}, "run_times": ["a search for a fragment's poses with the learned potential PET-MAD (108 atoms): 954 s on 16 vCPUs (Intel Xeon).", "relaxations with a learned potential, and not DFT (108 atoms): 23 s on one shared H100.", "rev-vdW-DF2 relaxation of a slab, 6 runs (96 to 108 atoms): 34 to 968 s each on 16 vCPUs (AMD EPYC, Intel Xeon).", "rev-vdW-DF2 single point on a slab, with a search for lower electronic states, 4 runs (96 to 108 atoms): 30 to 406 s each on 16 vCPUs (AMD EPYC).", "r²SCAN+rVV10 single point on a slab, with a search for lower electronic states, 2 runs (96 to 108 atoms): 138 to 252 s each on 16 vCPUs (AMD EPYC, Intel Xeon).", "optB88-vdW single point on a slab, with a search for lower electronic states, 2 runs (96 to 108 atoms): 26 to 44 s each on 16 vCPUs (AMD EPYC).", "RPBE single point on a slab, with a search for lower electronic states, 2 runs (96 to 108 atoms): 19 to 39 s each on 16 vCPUs (AMD EPYC).", "rev-vdW-DF2 force constants of an adsorbate by finite differences in the DFT code, 2 runs (108 atoms): 916 to 1,903 s each on 16 vCPUs (AMD EPYC, Intel Xeon)."]}